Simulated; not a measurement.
{"property": "migration barrier of a dopant or an impurity", "host": "GaN", "host_structure": "wurtzite", "guest": "Na", "defect": "interstitial Na", "charge": 1, "unpaired_electrons": 0, "choice_of_charge": "Only this charge was tried. It needn't be the stable one at a given Fermi level.", "definition": "The highest point of the lowest path that was found on which the guest can travel without end in at least one direction, counted from the defect's lowest form (a form is a relaxed local minimum), at a fixed charge and spin. As for diffusion in equilibrium, the path needn't pass through that form, though a guest that starts there has to get out of it first. The guest may take a host atom's site while that atom stays beside it (within 3.3 Å for the lowest form, unless the path has a lower one, and about 4.7 Å on the way, or 0.3 Å more in the larger cell). It leaves out the energy to form the defect, and any trapping at others.", "method": "Plane-wave PAW DFT in our DFT code, on the host's r²SCAN lattice, with the supercell fixed and all atoms free. Forms were relaxed from many starts and joined by climbing-image elastic bands, in r²SCAN at 420 eV, in 96 sites with one mean-value k-point. The search then went on from its low forms and hops in 300 sites with one mean-value k-point. In all it took 47 relaxations and 19 bands in r²SCAN. r²SCAN's barrier is from single points on the deciding structures, at 520 eV with 2×2×2 k-points. HSE06's adds to each of those the change from r²SCAN to HSE06 in the 96-site cell, where both relaxed the forms and the bands. HSE06 had no search of its own. The barrier has no spin polarisation. Single points at 420 eV, with the searches' k-points, then tested the lowest form and the highest saddle against r²SCAN's triplet and, if that lay under 2.5 eV above, against a start with opposite spins. Warnings about magnetism can come from those. A charged cell has a uniform background, and no correction, which would nearly cancel in a barrier. There is no zero-point, thermal, spin–orbit or added dispersion term.", "known_errors": "Against measured barriers of interstitials, r²SCAN missed 13 in covalent semiconductors, mostly silicon, by 0.11 eV on average (at worst 0.75 too low); 5 of H, Li and He in TiO₂, SnO₂ and In₂O₃ by 0.42 eV on average (at worst 1.15 too low); and 10 loosely measured ones, most in nitrides, by 0.43 eV on average (at worst 1.15 too low). HSE06 did about as well. None was of a halogen or in HfO₂, ZrO₂ or Al₂O₃, and a measured barrier can include trapping or be along a harder direction. The search can miss a lower form or path. A second one, with other random starts and twice the effort, moved 3 of 97 barriers by over 0.1 eV. VASP, on the same structures, came within 0.02 eV of 18 r²SCAN barriers of closed-shell defects in hosts with a gap, on average, and 0.11 at worst.", "migration_barrier_eV": {"r2SCAN": 2.48, "HSE06": 2.5}, "r2SCAN_barrier_is_for_travel": "along [0 0 1]", "directions": {"about": "These are r²SCAN's as relaxed, and those by extent count from form A. Directions and planes are in the conventional cell, and stand for their equivalents, which together may span more dimensions than one path does. All but the lowest had a lighter search, and so are upper bounds.", "r2SCAN_barriers_by_extent_of_travel_eV": {"along [0 0 1]": 2.48, "in all three dimensions": 2.66}}, "path": {"about": "Structures and energies here are r²SCAN's as relaxed, before the final single points, and energies count from form A. A letter stands for all of a form's copies by symmetry, and a hop may be taken either way. Up to five of the lowest forms are listed, with those on the path. Other atoms than those named may lie well off their sites.", "forms": {"A": {"r2SCAN_energy_eV": 0.0, "is": "Na between the sites. Nearest to the guest are 3 N at 2.13 Å, 3 Ga at 2.27 Å, 3 N at 2.39 Å and at least 3 Ga at 2.57 Å."}, "B": {"r2SCAN_energy_eV": 2.62, "is": "Na between the sites, with a displaced Ga atom 2.2 Å from it. Nearest to the guest are 1 N at 2.00 Å, 2 Ga at 2.21 to 2.40 Å and 3 N at 2.21 to 2.23 Å."}}, "hops": [{"hop": 1, "between": ["A", "A"], "largest_moves": "Na by 2.6 Å", "r2SCAN_energies_along_it_eV": [0.0, 1.04, 2.48, 1.71, 0.53, 0.0], "is_the_highest": true}], "a_sequence_of_hops_that_repeats": [1], "at_the_highest_saddle": "Nearest to the guest are 3 N at 1.99 Å and 3 Ga at 2.19 Å."}, "r2SCAN_as_relaxed_by_sites_in_the_supercell_eV": {"96": 2.56, "300": 2.48, "96, for the larger cell's form and saddle": 2.56}, "structures": {"about": "The cells are the host's r²SCAN ones. The atoms are those within 4.5 Å of the guest, in Å from it, as r²SCAN relaxed them. The saddle needn't lie beside the lowest form.", "space_group": "P6_3mc (186)", "conventional_cell_ang": [[3.183, 0.0, 0.0], [-1.591, 2.757, 0.0], [0.0, 0.0, 5.183]], "supercell_ang": [[0.0, 0.0, 15.55], [15.915, 0.0, 0.0], [-7.957, 13.783, 0.0]], "lowest_form": ["Na 0.00 0.00 0.00", "N -1.62 -0.94 1.02", "N 1.62 -0.94 1.02", "N 0.00 1.87 1.02", "Ga 0.00 2.03 -1.03", "Ga 1.76 -1.01 -1.03", "Ga -1.76 -1.01 -1.03", "N 0.00 -1.82 -1.55", "N -1.58 0.91 -1.55", "N 1.58 0.91 -1.55", "Ga 0.00 -1.91 1.72", "Ga -1.65 0.96 1.72", "Ga 1.65 0.96 1.72", "Ga 0.00 -3.68 -0.93", "Ga -3.19 1.84 -0.93", "Ga 3.19 1.84 -0.93", "N 0.00 -3.70 1.02", "N -3.20 1.85 1.02", "N 3.20 1.85 1.02", "Ga 0.00 -1.84 -3.52", "Ga -1.60 0.92 -3.52", "Ga 1.60 0.92 -3.52", "Ga -3.20 -1.85 1.67", "Ga 3.20 -1.85 1.67", "Ga 0.00 3.70 1.67", "N 0.00 -1.84 3.64", "N -1.60 0.92 3.64", "N 1.60 0.92 3.64", "N 0.00 3.79 -1.62", "N -3.28 -1.89 -1.62", "N 3.28 -1.89 -1.62"], "highest_saddle": ["Na 0.00 0.00 0.00", "N 0.00 -1.97 -0.27", "N -1.71 0.99 -0.27", "N 1.71 0.99 -0.27", "Ga 0.00 2.15 0.41", "Ga 1.87 -1.08 0.41", "Ga -1.87 -1.08 0.41", "Ga 0.00 -1.89 -2.24", "Ga -1.63 0.94 -2.24", "Ga 1.63 0.94 -2.24", "N -1.61 -0.93 2.31", "N 1.61 -0.93 2.31", "N 0.00 1.86 2.31", "N -1.59 -0.92 -2.84", "N 1.59 -0.92 -2.84", "N 0.00 1.84 -2.84", "Ga 0.00 -1.86 2.93", "Ga -1.61 0.93 2.93", "Ga 1.61 0.93 2.93", "Ga 0.00 -3.76 0.36", "Ga -3.26 1.88 0.36", "Ga 3.26 1.88 0.36", "N 0.00 3.84 -0.32", "N 3.33 -1.92 -0.32", "N -3.33 -1.92 -0.32", "Ga -3.21 -1.85 -2.28", "Ga 3.21 -1.85 -2.28", "Ga 0.00 3.70 -2.28", "N 0.00 -3.70 2.31", "N -3.20 1.85 2.31", "N 3.20 1.85 2.31"]}, "warnings_in_any_run_including_those_set_aside": {"cutoff_below_recommended": "The cutoff of 420 eV is below the recommended 500 eV.", "neb_end_point": "The last end point is at least 1.409 eV higher than another geometry on the same side of the energy maximum, so the barrier from this end point is underestimated.", "lost_moment": "An atom or the cell lost its initial magnetic moment."}, "run_times": ["a first look at one charge, with several r²SCAN relaxations side by side, in our DFT code (97 atoms): 161 s on 16 vCPUs (AMD EPYC).", "a stretch of the search, which is many r²SCAN relaxations and elastic bands, in our DFT code, 2 runs (97 to 301 atoms): 1,967 to 2,728 s each on 16 vCPUs (AMD EPYC).", "r²SCAN single point, in our DFT code, 2 runs (97 atoms): 22 to 28 s each on 16 vCPUs (AMD EPYC).", "r²SCAN single point, at the higher cutoff and on the finer mesh, in our DFT code, 3 runs (301 atoms): 399 to 505 s each on 16 vCPUs (AMD EPYC).", "relaxations in r²SCAN and then in HSE06, in our DFT code (97 atoms): 80 s on 16 vCPUs (AMD EPYC).", "elastic bands in r²SCAN and then in HSE06, with their ends' relaxations, in our DFT code, 2 runs (97 atoms): 327 to 340 s each on 16 vCPUs (AMD EPYC).", "HSE06 single point, in our DFT code (97 atoms): 79 s on 16 vCPUs (AMD EPYC).", "r²SCAN single points that test a closed shell against spin-polarised states, in our DFT code, 3 runs (97 to 301 atoms): 55 to 546 s each on 16 vCPUs (AMD EPYC)."]}